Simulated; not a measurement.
{"formula": "CaYPt2", "space_group": "P4/mmm", "property": "relaxed structure and formation energy", "method": {"name": "r²SCAN", "program": "our DFT code", "known_error": "On alloys and other crystals with few anions or none in our tests, it missed measured formation enthalpies by 0.05 eV per atom and volumes by 1.5% on average. Its competing phases and elements may have used one too. Put on one zero, their energies agreed within 0.13 meV per atom in nine of ten, but about one magnetic run in fifty ended in another state."}, "notes": ["A learned potential took the relaxation's first steps, and DFT finished it. No distortion of lower symmetry was looked for, except any that an order of spins or orbitals brings, so the crystal may be unstable against one.", "The values with spin–orbit coupling rest on a further run, with no atom moved. All the others leave it out. In our tests on six compounds, our DFT code and VASP differed by 0.01 eV per atom on average in the coupling's effect on the formation energy.", "The hull is built from a list of measured and predicted phases of these elements, in the same method. Most of those were relaxed by a learned potential and then loosely by DFT, which in a few left the potential's cell as it was.", "In our tests the cohesive energies of 22 transition metals missed by 0.4 eV per atom on average, and a compound carries its elements' errors in proportion.", "The states at the Fermi level are averaged over about 0.1 eV.", "The formation energy is relative to fcc Ca, hcp Y (ferromagnetic in r²SCAN, unlike the real metal; the moments lower that metal by about 40 meV per Y atom) and fcc Pt."], "structure": {"cell": {"a": 3.475, "c": 7.005}, "sites": [["Ca", "1a", 0, 0, 0], ["Y", "1b", 0, 0, 0.5], ["Pt", "2h", 0.5, 0.5, 0.2675]], "relaxed_in": "r²SCAN", "before_relaxation": {"source": "a calculated one from the Alexandria database", "space_group": "P4/mmm", "cell": {"a": 3.487, "c": 7.071}, "sites": [["Ca", "1a", 0, 0, 0], ["Y", "1b", 0, 0, 0.5], ["Pt", "2h", 0.5, 0.5, 0.2664]]}}, "values": {"formation_energy_eV_per_atom": -1.144, "energy_above_hull_meV_per_atom": 27, "cohesive_energy_eV_per_atom": 5.54, "band_gap_eV": 0.0, "states_at_fermi_level_per_eV_per_atom": 0.4, "unenhanced_sommerfeld_coefficient_mJ_per_K2_per_mol_of_atoms": 0.95, "density_g_per_cm3": 10.19, "volume_Å3_per_atom": 21.14, "magnetic_order": "none", "formation_energy_with_spin_orbit_eV_per_atom": -1.092, "band_gap_with_spin_orbit_eV": 0.0, "states_at_fermi_level_with_spin_orbit_per_eV_per_atom": 0.41, "dimensions_of_bonding": 3, "is_polar": false, "nearest_neighbours_Å": {"Y–Pt": 2.95, "Ca–Pt": 3.09}, "neighbours": {"Ca": "8 Pt at 3.09 Å, 4 Ca at 3.47 Å and 2 Y at 3.50 Å", "Y": "8 Pt at 2.95 Å, 4 Y at 3.47 Å and 2 Ca at 3.50 Å", "Pt": "4 Y at 2.95 Å, 4 Ca at 3.09 Å and 5 Pt (1 at 3.26 and 4 at 3.47 Å)"}, "lowest_mixture_of_other_formulas": [{"formula": "CaPt", "space_group": "P6_3/mmc", "share_of_atoms": 0.5, "formation_energy_eV_per_atom": -0.971, "structure_is_by_analogy": true}, {"formula": "YPt", "space_group": "Pnma", "share_of_atoms": 0.5, "formation_energy_eV_per_atom": -1.351, "structure_is_from": "the Materials Project"}], "energy_above_that_mixture_meV_per_atom": 17}, "notes_on_the_results": {"notes": ["The crystal lies 27 meV per atom above another structure of this formula, one built by analogy with a form of LuYPt₂, in space group Pmn2_1. That structure has a formation energy of −1.172 eV per atom and 22.5 Å³ per atom, and is listed with 8 atoms in its primitive cell. On its own mesh of k-points, that structure's gap is zero in r²SCAN.", "The relaxed crystal is itself among the listed phases, one from Alexandria.", "No lower state came from starting with parallel spins."]}, "run_times": {"relaxation_and_ground_state": ["The learned potential PET-MAD, first guess at the structure, which DFT may not use (4 atoms): 13 s on 4 vCPUs (AMD EPYC).", "Our DFT code, r²SCAN single point, 4 runs (4 atoms): from 7 s (100 k-points, spin-polarised) to 11 s (384 k-points, spin-polarised, light settings) on 4 vCPUs (AMD EPYC), summing to 34 s.", "Our DFT code, r²SCAN relaxation (4 atoms, 432 k-points, 4 steps): 13 s on 4 vCPUs (AMD EPYC).", "Our DFT code, r²SCAN relaxation (4 atoms, 2,560 k-points, 5 steps): 15 s on 16 vCPUs (AMD EPYC).", "Our DFT code, r²SCAN single point with band energies (4 atoms, 512 k-points, bands at 228 k-points): 11 s on 4 vCPUs (AMD EPYC).", "Our DFT code, r²SCAN single point with density of states (4 atoms, 1,600 k-points): 16 s on 4 vCPUs (AMD EPYC).", "Our DFT code, r²SCAN+SOC single point with density of states (4 atoms, 1,600 k-points): 15 s on 16 vCPUs (AMD EPYC).", "Together these used 14 vCPU-minutes."]}}